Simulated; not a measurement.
{"formula": "BaTe3O7", "space_group": "P2_1/c", "property": "band gap", "method": {"name": "HSE06, without phonons or spin–orbit coupling, but for the values that name the coupling", "program": "dft"}, "notes": ["HSE06's band edges were sought on its k-mesh, at points where the ground state's bands lie at or near their edges, and where its own levels pointed to a narrower gap. So a place that symmetry doesn't fix is usually taken from those bands, and is only rough.", "The change that spin–orbit coupling makes to the gap is from HSE06 made self-consistent with it.", "Coordinates of k are in the reciprocal axes of the conventional cell."], "values": {"band_gap_eV": 4.42, "gap_type": "indirect", "valence_top_at": "zone-boundary point k = (0.5, 0, 0)", "conduction_bottom_at": "near k = (0, 0.39, 0)", "least_direct_gap_eV": 4.45, "least_direct_gap_at": "near k = (0.08, 0.36, −0.08)", "band_gap_with_spin_orbit_eV": 4.4, "least_direct_gap_with_spin_orbit_eV": 4.43}, "structure": {"cell": {"a": 10.303, "b": 5.29, "c": 15.704, "beta": 121.15}, "sites": [["Ba", "4e", 0.0803, 0.2404, 0.3949], ["Te", "4e", 0.2356, 0.2281, 0.2079], ["Te", "4e", 0.3129, 0.7399, 0.1066], ["Te", "4e", 0.4235, 0.6952, 0.9074], ["O", "4e", 0.063, 0.2145, 0.7118], ["O", "4e", 0.1585, 0.5236, 0.0961], ["O", "4e", 0.1585, 0.0285, 0.0886], ["O", "4e", 0.2441, 0.7293, 0.4725], ["O", "4e", 0.2569, 0.6279, 0.7692], ["O", "4e", 0.3959, 0.1456, 0.4343], ["O", "4e", 0.4198, 0.1156, 0.6202]], "relaxed_in": "r²SCAN", "starting_structure": "a measured one from the Crystallography Open Database"}, "ground_state": {"method": "r²SCAN", "program": "dft", "energy_above_hull_meV_per_atom": 0, "band_gap_eV": 3.65, "band_gap_with_spin_orbit_eV": 3.63, "magnetic_order": "none"}, "notes_on_the_results": {"on_the_method": {"known_error": "In our tests on crystals other than halides to which it gave 4 to 6 eV, HSE06 missed 14 measured band gaps by 0.4 eV on average, nearly always too narrow, and 28 edges of absorption by as much, either way."}}, "run_times": {"this_property": ["HSE06 single point with band energies, 2 runs (44 atoms, 8 k-points): 41 s (bands at 7 k-points) and 47 s (bands at 3 k-points) on 32 vCPUs (AMD EPYC).", "HSE06+SOC single point with band energies (44 atoms, 8 k-points, bands at 3 k-points): 7.7 min on 32 vCPUs (AMD EPYC).", "Together these used 4.9 vCPU-hours."]}}